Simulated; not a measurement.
{"formula": "K3AlP2", "space_group": "P-1", "property": "point defect", "of": {"defect": "S on P's site", "site": ["P", "2i", 0.406, 0.4092, 0.9604]}, "method": {"name": "HSE06 supercell at one k-point, with the atoms held where r²SCAN+rVV10 left them after a search in PBEsol, and corrected for its size", "program": "VASP 6.6.1, with our DFT code for the band gap and the permittivities, and pydefect 0.10.1 for the correction"}, "notes": ["Only the nearest neighbours are listed, so longer bonds may be left out."], "caution": "Some of these results are doubtful; see the notes after them.", "structure": {"cell": {"a": 8.789, "b": 11.744, "c": 15.141, "alpha": 72.58, "beta": 73.25, "gamma": 71.86}, "sites": [["K", "2i", 0.0134, 0.3792, 0.0851], ["K", "2i", 0.0092, 0.425, 0.6597], ["K", "2i", 0.0367, 0.0813, 0.2432], ["K", "2i", 0.1552, 0.0842, 0.807], ["K", "2i", 0.1785, 0.9197, 0.4719], ["K", "2i", 0.2809, 0.2485, 0.8818], ["K", "2i", 0.31, 0.7624, 0.1821], ["K", "2i", 0.3222, 0.398, 0.194], ["K", "2i", 0.326, 0.6217, 0.482], ["K", "2i", 0.3371, 0.573, 0.7448], ["K", "2i", 0.4642, 0.9004, 0.6504], ["K", "2i", 0.4796, 0.1075, 0.0874], ["Al", "2i", 0.0927, 0.8574, 0.9912], ["Al", "2i", 0.1399, 0.2669, 0.4462], ["Al", "2i", 0.3434, 0.6114, 0.9904], ["Al", "2i", 0.3491, 0.2213, 0.5748], ["P", "2i", 0.0126, 0.7072, 0.6568], ["P", "2i", 0.0911, 0.6615, 0.1056], ["P", "2i", 0.1363, 0.1286, 0.5918], ["P", "2i", 0.1722, 0.0128, 0.0377], ["P", "2i", 0.2805, 0.7803, 0.8576], ["P", "2i", 0.3422, 0.3688, 0.4307], ["P", "2i", 0.406, 0.4092, 0.9604], ["P", "2i", 0.4954, 0.828, 0.318]], "relaxed_in": "r²SCAN+rVV10", "starting_structure": "a measured one from the Crystallography Open Database"}, "values": {"host_band_gap_eV": 1.41, "stable_charges": [1, 0], "further_charges_may_be_stable": true, "transition_levels": [{"charges": "+1/0", "above_valence_band_eV": 1.3, "below_conduction_band_eV": 0.11}]}, "ground_state": {"method": "r²SCAN+rVV10", "program": "our DFT code", "energy_above_hull_meV_per_atom": 0, "magnetic_order": "none"}, "notes_on_the_results": {"notes": ["Charges from +1 to −1 were calculated, in a supercell of 96 atoms whose images lie 12.3 Å apart. There, at one mean-value k-point, away from Γ, VASP relaxed 13 defect structures with PBEsol, and then, with r²SCAN+rVV10, the best at each charge that the defect held. A relaxation stops, often at its first step in the second functional, once it is predicted to gain under 4 meV more in the first or 8 meV in the second, and that gain is counted. One that runs out of steps may have up to 50 meV left. The size correction (after Kumagai and Oba) uses a static permittivity of 8.7 to 13.0 by axis. Of three sites it is on the one that is lowest at a charge of +1, by 0.01 and 0.44 eV in PBEsol. Its other charges were started only there, and on another site its levels may differ. Of the eight sites that P has, only three were calculated.", "VASP then ran HSE06 on three of the defect's structures and on the perfect cell, with the atoms held. Those are the states that were stable in r²SCAN or might become so, and the hybrid hasn't tested any other charge. The valence-band top is the perfect cell's highest level, moved by r²SCAN's step from its k-point to the true top, and the gap of 1.4 eV is HSE06's by our DFT code.", "As the Fermi level rises through the gap, the defect's charge goes from +1 to 0. (+1/0) lies 1.30 eV above the valence-band top and 0.11 eV below the conduction-band bottom. No negative state was found to be stable in the gap (though the crossing (0/−1) lies only 0.11 eV inside the conduction band).", "Counting from the valence-band top, the study from r²SCAN+rVV10's energies, in the same gap, has (+1/0) at 1.25 eV.", "At a charge of +1, it has 2 Al at 2.44 Å and 5 K at 3.11 to 3.63 Å, where P had 2 Al at 2.42 to 2.44 Å and 5 K at 3.09 to 3.45 Å. At a charge of 0, with one unpaired electron and 60% of the atoms' spin on three K, one Al and one P, it has 2 Al at 2.42 to 2.45 Å and 4 K at 3.08 to 3.50 Å, where P had 2 Al at 2.42 to 2.44 Å and 5 K at 3.09 to 3.45 Å (of which 1 K is now 3.70 Å away).", "At a charge of −1 the extra electrons spread widely from each of the search's usual starting structures that settled in PBEsol, whose conduction band lies too low. So four distorted starting structures were relaxed again at a k-point where that band lies 0.33 eV higher. None gave a settled structure with those electrons localised in the gap. A DX centre isn't ruled out.", "The remaining notes are on the crystal's structure and ground state.", "An estimate puts this formula's other structure higher. It rests on a stored DFT result in our DFT code's r²SCAN, shifted by a fit to the scale of our DFT code's r²SCAN+rVV10. Only the shift depends on a structure that a learned potential relaxed.", "At its size, the gap in r²SCAN+rVV10 is typically 20 to 40% too narrow, by our tests, and can be under half the real one."], "on_the_method": {"known_error": "Twenty donors' levels were 0.13 eV from measured ones on average, but the eight deeper than 0.1 eV were 0.3 off and the worst 1.2."}}, "run_times": {"this_property": ["Our DFT code, r²SCAN single point, 2 runs (48 atoms): 13 s (8 k-points) and 27 s (32 k-points) on 16 vCPUs (AMD EPYC).", "Our DFT code, r²SCAN single point with band energies, 3 runs (48 atoms): from 16 s (8 k-points, bands at 7 k-points) to 35 s (8 k-points, bands at 40 k-points) on 16 vCPUs, summing to 72 s.", "Our DFT code, HSE06 single point (48 atoms, 4 k-points): 3.8 min on 32 vCPUs (Intel Xeon).", "Our DFT code, r²SCAN DFPT Γ-point phonons, permittivity and Born charges with their ground state (48 atoms, 18 k-points, further k-points of its own for the field's response): 13 min on 16 vCPUs (Intel Xeon).", "pydefect, finite-size charge corrections, 14 runs: 2 to 3 s each on 4 vCPUs, summing to 31 s.", "Its runs, timed or not, include those on the perfect crystal, and the semilocal search for the defect's structures."]}}